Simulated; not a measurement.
{"series": "Core levels of the products of the adsorption of the β-diketones on bare Cu₂O(111)", "what_changes": "the end groups", "about": "These values are gathered from the members' own records, and the series may have further members that aren't given here. A pair of members is compared in the methods that have both. The methods disagree on it if two put it in opposite orders, each by more than any stated margin, and it's otherwise too close to tell if one is within that margin. Signs are counted likewise. A percentage is null where the mean size is within the margin. Agreement between methods doesn't show that they're right.", "quantities": [{"quantity": "O 1s binding energy from the clean face's vacuum level, in eV", "methods_and_checks": ["Plane-wave PAW DFT in VASP 6.6.1, as the difference of total energies with and without a core hole, corrected on a surface for the hole's periodic images. Each functional takes the same structure, which r²SCAN+rVV10 in our DFT code relaxed, mostly from a learned potential's proposal. Each element's binding energies are tied to one measured line, so the functionals' agreement on their size shows little, and it's their changes between members that test them. The runs have a frozen core, and on our test molecules r²SCAN's 2p shifts of Al, Si, P and S were on average 6 to 7% larger than all-electron PySCF's, by up to 0.6 eV, and some metals' were off by as large a share or more. A small shift whose initial- and final-state parts nearly cancel can be off by a larger one. A member with unlike atoms of an element gives the sort that its note names. Unless the quantity names an element, that atom can be of another element from one member to the next, as the one that binds comes first. Outside metals each face has its own zero, its vacuum level, so a change of binding energy between faces includes that of their potentials, and spectra wouldn't show it as it stands. Members can differ in their site and coverage, and their own records have the known errors."], "members": [{"member": "Hhfac", "note": "1s of O in C5HF6O2, bonded to C, and to Cu of the surface; its own record has a doubt; its sort is unchecked against measurements. Its energy was slow to settle, probably as electrons drifted into a level that the hole pulls down, so every functional's value may include some or all of that transfer. Its values, but for PBEsol's, are from a second start, which stops sooner, with less transfer of electrons, and where a transfer is real the first may be the better.", "HSE06": 537.4, "PBEsol": 537.38}, {"member": "Hthd", "note": "1s of O in C11H19O2, bonded to C, and to Cu of the surface; its own record has a doubt; its sort is unchecked against measurements. Its energy was slow to settle, probably as electrons drifted into a level that the hole pulls down, so every functional's value may include some or all of that transfer.", "HSE06": 536.73, "PBEsol": 536.92}]}, {"quantity": "shift of the named atom's line from the free molecule's, in eV", "methods_and_checks": ["Plane-wave PAW DFT in VASP 6.6.1, as the difference of total energies with and without a core hole, corrected on a surface for the hole's periodic images. Each functional takes the same structure, which r²SCAN+rVV10 in our DFT code relaxed, mostly from a learned potential's proposal. Each element's binding energies are tied to one measured line, so the functionals' agreement on their size shows little, and it's their changes between members that test them. The runs have a frozen core, and on our test molecules r²SCAN's 2p shifts of Al, Si, P and S were on average 6 to 7% larger than all-electron PySCF's, by up to 0.6 eV, and some metals' were off by as large a share or more. A small shift whose initial- and final-state parts nearly cancel can be off by a larger one. A member with unlike atoms of an element gives the sort that its note names. Unless the quantity names an element, that atom can be of another element from one member to the next, as the one that binds comes first. Outside metals each face has its own zero, its vacuum level, so a change of binding energy between faces includes that of their potentials, and spectra wouldn't show it as it stands. Members can differ in their site and coverage, and their own records have the known errors."], "members": [{"member": "Hhfac", "note": "1s of O in C5HF6O2, bonded to C, and to Cu of the surface; counted from free Hhfac's O bonded to C; its own record has a doubt; its sort is unchecked against measurements. Its energy was slow to settle, probably as electrons drifted into a level that the hole pulls down, so every functional's value may include some or all of that transfer. Its values, but for PBEsol's, are from a second start, which stops sooner, with less transfer of electrons, and where a transfer is real the first may be the better.", "HSE06": -1.51, "PBEsol": -1.56}, {"member": "Hthd", "note": "1s of O in C11H19O2, bonded to C, and to Cu of the surface; counted from free Hthd's O bonded to C; its own record has a doubt; its sort is unchecked against measurements. Its energy was slow to settle, probably as electrons drifted into a level that the hole pulls down, so every functional's value may include some or all of that transfer.", "HSE06": -0.19, "PBEsol": -0.17}]}, {"quantity": "C 1s binding energy from the clean face's vacuum level, in eV", "methods_and_checks": ["Plane-wave PAW DFT in VASP 6.6.1, as the difference of total energies with and without a core hole, corrected on a surface for the hole's periodic images. Each functional takes the same structure, which r²SCAN+rVV10 in our DFT code relaxed, mostly from a learned potential's proposal. Each element's binding energies are tied to one measured line, so the functionals' agreement on their size shows little, and it's their changes between members that test them. The runs have a frozen core, and on our test molecules r²SCAN's 2p shifts of Al, Si, P and S were on average 6 to 7% larger than all-electron PySCF's, by up to 0.6 eV, and some metals' were off by as large a share or more. A small shift whose initial- and final-state parts nearly cancel can be off by a larger one. A member with unlike atoms of an element gives the sort that its note names. Unless the quantity names an element, that atom can be of another element from one member to the next, as the one that binds comes first. Outside metals each face has its own zero, its vacuum level, so a change of binding energy between faces includes that of their potentials, and spectra wouldn't show it as it stands. Members can differ in their site and coverage, and their own records have the known errors."], "members": [{"member": "Hhfac", "note": "1s of C in C5HF6O2, bonded to O and 2 C; its own record has a doubt; its sort is unchecked against measurements. Its energy was slow to settle, probably as electrons drifted into a level that the hole pulls down, so every functional's value may include some or all of that transfer.", "r²SCAN": 291.37, "HSE06": 292.08, "PBEsol": 291.34}, {"member": "Hthd", "note": "1s of C in C11H19O2, bonded to O and 2 C; its own record has a doubt; its sort is unchecked against measurements. Its energy was slow to settle, probably as electrons drifted into a level that the hole pulls down, so every functional's value may include some or all of that transfer. Its values, but for PBEsol's, are from a second start, which stops sooner, with less transfer of electrons, and where a transfer is real the first may be the better.", "HSE06": 291.9, "PBEsol": 291.57}]}, {"quantity": "shift from the substrate's own line, of a surface atom that the species has changed, in eV", "methods_and_checks": ["Plane-wave PAW DFT in VASP 6.6.1, as the difference of total energies with and without a core hole, corrected on a surface for the hole's periodic images. Each functional takes the same structure, which r²SCAN+rVV10 in our DFT code relaxed, mostly from a learned potential's proposal. Each element's binding energies are tied to one measured line, so the functionals' agreement on their size shows little, and it's their changes between members that test them. The runs have a frozen core, and on our test molecules r²SCAN's 2p shifts of Al, Si, P and S were on average 6 to 7% larger than all-electron PySCF's, by up to 0.6 eV, and some metals' were off by as large a share or more. A small shift whose initial- and final-state parts nearly cancel can be off by a larger one. A member with unlike atoms of an element gives the sort that its note names. Unless the quantity names an element, that atom can be of another element from one member to the next, as the one that binds comes first. Outside metals each face has its own zero, its vacuum level, so a change of binding energy between faces includes that of their potentials, and spectra wouldn't show it as it stands. Members can differ in their site and coverage, and their own records have the known errors."], "members": [{"member": "Hhfac", "note": "2p3/2 of surface Cu bonded to O, and to O of the species; its own record has a doubt; its sort is unchecked against measurements", "r²SCAN": 0.26, "HSE06": 0.3, "PBEsol": 0.23}, {"member": "Hthd", "note": "2p3/2 of surface Cu bonded to O, and to O of the species; its own record has a doubt; its sort is unchecked against measurements", "r²SCAN": 0.21, "HSE06": 0.23, "PBEsol": 0.19}], "agreement": {"margin": 0.1, "all methods": {"on_each_member's_sign": {"agree": 2, "disagree": 0}, "on_each_pair's_order": {"agree": 0, "disagree": 0, "too_close_to_tell": 1}}, "HSE06 against r²SCAN": {"on_each_member's_sign": {"agree": 2, "disagree": 0}, "on_each_pair's_order": {"agree": 0, "disagree": 0, "too_close_to_tell": 1}, "mean_difference": 0.03, "mean_absolute_difference_as_percent_of_the_mean_size": 12.8, "mean_absolute_difference_in_changes_between_members_as_percent_of_their_mean_size": null}, "PBEsol against r²SCAN": {"on_each_member's_sign": {"agree": 2, "disagree": 0}, "on_each_pair's_order": {"agree": 0, "disagree": 0, "too_close_to_tell": 1}, "mean_difference": -0.025, "mean_absolute_difference_as_percent_of_the_mean_size": 10.6, "mean_absolute_difference_in_changes_between_members_as_percent_of_their_mean_size": null}}}]}